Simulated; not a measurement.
{"material": "amorphous HfSiO₄", "defect": "Mo in place of Si", "method": "These results are calculated by density functional theory, in the hybrid HSE06 unless a key names another functional. The film is modelled by 6 periodic cells, with no surface, which were chosen from 8 for a low energy, a wide gap and few dangling bonds. First the learned potential PET-MAD-S 1.6 quenched them from the melt at about 70 K/ps, with springs to keep hot anions from pairing. r²SCAN then aged each by keeping whichever of over 100 local disturbances lowered it, and r²SCAN+rVV10 relaxed it to zero stress. Plain r²SCAN then relaxed its atoms once more. Each site is a random Si atom of a cell. The film only relaxes about the defect, and isn't melted or annealed with it, so an impurity that was there during growth may be bonded otherwise. Our plane-wave PAW DFT code relaxed each charge at fixed volume and spin, first in r²SCAN (500 eV) from distorted starts and from the neighbouring charges' structures, and then in HSE06 (450 eV) from the best of those, at Γ. Spin–orbit coupling and zero-point motion are left out. Charged cells have Kumagai and Oba's correction, and vertical levels that of Gake et al., both in our own code, with the film's dielectric constants from perturbation theory in r²SCAN, at Γ in one to three of its cells.", "known_error": "In our tests, mostly on vacancies, H and main-group guests in oxides and nitrides, a site's thermodynamic level in HSE06 moved by 0.05 eV in VASP at the same structures (root mean square), by 0.2 in a cell four times as large, and by 0.2 with 60% more starts, which moved a mean of six sites by 0.1. Most hardly moved, and a few by 1 eV or more. Those starts moved HSE06's vertical levels by 0.4 eV, and formation energies in both HSE06 and r²SCAN by 0.2, apart from two sites in Si₃N₄. Where we compared them, HSE06's gaps of such cells lay from about 1.5 eV under measured ones (SiO₂ and AlN) to about 1 over (Nb₂O₅), so whether a level near an edge is in a real film's gap isn't settled.", "check_against_measurements": "In HSE06, eleven vertical levels in amorphous oxides were 0.9 eV from measured absorption, photoemission and detrapping energies (root mean square), which misses our bar of 0.6, though an absorption also has the attraction that these leave out. The error in a change was 1.2 eV, against 2.1 for predicting none. HSE06's thermodynamic levels in two silicate glasses failed against redox potentials in melts: under 80% of pairs were in order, and changes were worse than predicting none. A melt compensates each charge and these cells don't, and the errors follow the defect's charge, by about 1 eV for each unit.", "definitions": "A level is the Fermi level at which two relaxed charges are equal in energy, whatever barrier lies between them. A vertical level keeps the atoms of its first charge, and has no attraction between electron and hole. Each method's edges are its own highest filled and lowest empty levels of the same cell with nothing added. They can be tail states, and they and the film's own traps can lie on the miscoordinated atoms that a fast quench leaves. U is the level at which a charge gains an electron less that at which it loses one. It is given only at sites where every carrier is on or beside the defect, and the spin on the Mo changes in both steps with no bond between anions made or broken, so its mean needn't be the difference of the mean levels. A carrier counts as spread if under about half of it lies in a sphere of 15 atoms' volume. So small a cell can't hold a shallow, hydrogen-like state. A state with no unpaired electron is spin-restricted. Each method has its own state of each charge, which is the lowest that it found, except that one with a spread carrier has to be 0.7 eV lower to count, and one with a carrier trapped elsewhere 0.5 eV. Charges that weren't tried can be lower, as the film itself can trap further carriers. A bond is any contact within 0.45 Å of the covalent radii's sum that no third atom bridges at over 80°. Formation energies have the Fermi level at the method's own valence edge, and exchange atoms with bcc Mo and Si. They leave out what the glass itself gained, where undoing the defect shows a gain. If the Mo held all the change, its formal valence would be the charge plus 4. An atom's spin or share is that in its Voronoi cell.", "charges_tried": ["+2", "+1", "0", "−1"], "site": "4 of 6", "place_angstrom": [2.11, 9.98, 4.02], "bonds_of_the_Si_that_was_there_in_r2scan": "O at 1.61, O at 1.61, O at 1.62, O at 1.73 Å", "the_host_cells_atoms_by_number_of_bonds_in_r2scan": {"Hf": {"5": 4, "6": 9, "7": 5}, "O": {"2": 37, "3": 33, "4": 2}, "Si": {"4": 18}}, "structure_before_relaxing_made_from_the_r2scan_host": {"lattice_angstrom": [[11.671, 0.136, -0.065], [0.136, 11.793, 0.113], [-0.066, 0.114, 11.023]], "positions_angstrom": {"Hf1": [11.41, 11.2, 8.56], "Hf2": [4.65, 9.94, 5.41], "Hf3": [6.62, 8.73, 2.95], "Hf4": [5.67, 0.86, 3.98], "Hf5": [9.27, 8.8, 1.05], "Hf6": [10.23, 3.2, 1.16], "Hf7": [3.83, 8.27, 1.97], "Hf8": [5.29, 6.45, 5.55], "Hf9": [5.61, 5.52, 9.22], "Hf10": [6.31, 8.98, 8.08], "Hf11": [10.28, 2.3, 8.36], "Hf12": [6.39, 11.01, 0.47], "Hf13": [8.24, 10.66, 5.15], "Hf14": [5.71, 2.35, 0.66], "Hf15": [7.97, 11.83, 8.65], "Hf16": [9.15, 7.39, 5.7], "Hf17": [7.79, 4.68, 6.71], "Hf18": [9.25, 2.15, 4.93], "O19": [7.54, 10.64, 6.95], "O20": [0.67, 1.09, 8.43], "O21": [11.48, 3.58, 7.49], "O22": [1.17, 6.86, 9.68], "O23": [1.81, 2.32, 6.34], "O24": [0.93, 4.69, 5.54], "O25": [10.71, 7.82, 8.32], "O26": [3.38, 10.98, 4.02], "O27": [9.76, 3.53, 10.1], "O28": [8.96, 8.13, 10.3], "O29": [9.8, 1.26, 1.34], "O30": [9.29, 5.88, 3.7], "O31": [0.27, 10.84, 6.74], "O32": [4.72, 10.29, 7.57], "O33": [9.98, 5.2, 1.3], "O34": [6.14, 0.87, 2.03], "O35": [3.28, 0.73, 7.89], "O36": [2.2, 9.01, 2.75], "O37": [5.1, 0.8, 10.74], "O38": [0.75, 9.47, 9.25], "O39": [7.55, 3.04, 0.27], "O40": [1.28, 7.79, 7.23], "O41": [2.63, 3.85, 2.88], "O42": [7.49, 4.55, 8.91], "O43": [5.82, 8.44, 6.19], "O44": [0.48, 3.04, 1.47], "O45": [7.77, 3.82, 4.8], "O46": [8.24, 8.19, 7.69], "O47": [6.71, 10.28, 9.63], "O48": [8.19, 11.91, 10.83], "O49": [2.85, 3.02, 0.34], "O50": [10.01, 11.86, 4.85], "O51": [3.21, 7.4, 0.32], "O52": [4.95, 3.49, 9.88], "O53": [6.02, 0.78, 8.04], "O54": [11.15, 2.63, 5.03], "O55": [9.58, 10.19, 8.83], "O56": [1.72, 5.28, 0.78], "O57": [2.62, 9.2, 5.48], "O58": [9.0, 2.96, 6.75], "O59": [11.02, 7.04, 5.2], "O60": [4.76, 8.36, 3.94], "O61": [8.16, 2.05, 8.95], "O62": [5.77, 5.23, 7.15], "O63": [3.35, 5.34, 9.81], "O64": [4.64, 2.51, 4.15], "O65": [10.49, 0.72, 9.95], "O66": [5.55, 7.44, 8.97], "O67": [5.17, 9.63, 1.46], "O68": [9.67, 0.57, 7.51], "O69": [6.45, 5.68, 0.0], "O70": [5.45, 6.95, 2.13], "O71": [7.2, 4.95, 2.42], "O72": [1.85, 6.92, 4.72], "O73": [10.32, 10.45, 0.78], "O74": [4.59, 5.15, 4.21], "O75": [0.56, 10.4, 4.23], "O76": [7.75, 9.99, 1.79], "O77": [9.26, 3.27, 3.03], "O78": [0.17, 5.55, 3.18], "O79": [9.28, 5.81, 6.89], "O80": [6.27, 10.54, 4.17], "O81": [7.31, 6.32, 5.37], "O82": [7.77, 7.42, 1.72], "O83": [2.49, 3.04, 8.75], "O84": [10.49, 7.73, 2.14], "O85": [10.0, 9.55, 5.61], "O86": [8.04, 8.71, 4.37], "O87": [7.51, 0.94, 4.7], "O88": [4.97, 3.69, 1.9], "O89": [4.8, 0.22, 5.76], "O90": [3.67, 6.99, 6.59], "Si91": [9.37, 8.56, 8.81], "Si92": [6.72, 6.18, 1.47], "Si93": [3.33, 3.66, 9.94], "Si94": [0.61, 7.98, 8.66], "Si95": [10.43, 6.18, 2.49], "Si96": [9.82, 11.92, 0.34], "Si97": [11.12, 10.73, 5.34], "Si98": [4.7, 0.16, 7.4], "Si99": [4.22, 3.85, 3.33], "Si100": [0.49, 3.26, 6.1], "Si101": [2.05, 1.76, 7.84], "Si102": [0.53, 5.99, 4.7], "Si103": [2.3, 6.34, 10.68], "Si104": [8.12, 3.38, 9.85], "Si105": [1.89, 3.8, 1.45], "Si106": [8.33, 4.56, 3.47], "Si107": [2.34, 7.66, 6.06], "Mo108": [2.11, 9.98, 4.02]}}, "gap_in_hse06_ev": 5.93, "gap_in_r2scan_ev": 4.77, "levels": [{"charges": "+2/+1", "above_valence_edge_in_hse06_ev": 2.29, "below_conduction_edge_in_hse06_ev": 3.65, "above_valence_edge_in_r2scan_ev": 1.62}, {"charges": "+1/0", "above_valence_edge_in_hse06_ev": 2.93, "below_conduction_edge_in_hse06_ev": 3.0, "above_valence_edge_in_r2scan_ev": 2.29}, {"charges": "0/−1", "above_valence_edge_in_hse06_ev": 3.91, "below_conduction_edge_in_hse06_ev": 2.03, "above_valence_edge_in_r2scan_ev": 3.06}], "vertical_levels": [{"from_charge": "+2", "to_charge": "+1", "above_valence_edge_in_hse06_ev": 3.79, "below_conduction_edge_in_hse06_ev": 2.14}, {"from_charge": "+1", "to_charge": "+2", "above_valence_edge_in_hse06_ev": 0.87, "below_conduction_edge_in_hse06_ev": 5.06}, {"from_charge": "+1", "to_charge": "0", "above_valence_edge_in_hse06_ev": 4.78, "below_conduction_edge_in_hse06_ev": 1.15}, {"from_charge": "0", "to_charge": "+1", "above_valence_edge_in_hse06_ev": 1.23, "below_conduction_edge_in_hse06_ev": 4.71}, {"from_charge": "0", "to_charge": "−1", "above_valence_edge_in_hse06_ev": 5.67, "below_conduction_edge_in_hse06_ev": 0.27}, {"from_charge": "−1", "to_charge": "0", "above_valence_edge_in_hse06_ev": 2.34, "below_conduction_edge_in_hse06_ev": 3.6}], "u_by_charge_in_hse06_ev": {"+1": 0.64, "0": 0.98}, "states_in_hse06": [{"charge": "+2", "unpaired_electrons": 0, "lowest_of_the_charges_tried_at_fermi_levels": "below 2.29 eV", "formation_energy_in_r2scan_ev": -0.08, "correction_included_in_hse06_ev": 0.92, "bonds_of_the_added_Mo": "O at 1.66, O at 1.78, O at 1.82, O at 2.00, O at 2.09 Å", "other_minima": [{"uncorrected_energy_over_this_in_hse06_ev": 0.06, "unpaired_electrons": 0}], "unpaired_electrons_tried_in_either_method": [0], "starts": {"HSE06": 2, "r²SCAN": 8}, "largest_force_ev_per_angstrom": 0.023, "relaxed_positions_of_atoms_that_moved_over_0.15_angstrom": {"Hf2": [4.63, 9.68, 5.51], "Hf3": [6.68, 8.92, 2.85], "Hf7": [3.86, 8.37, 1.66], "Hf8": [5.32, 6.29, 5.75], "Hf12": [6.46, 11.09, 0.36], "O24": [0.97, 4.83, 5.61], "O26": [2.56, 11.54, 3.44], "O35": [3.21, 0.65, 7.79], "O36": [2.02, 9.24, 2.0], "O40": [1.48, 7.74, 7.33], "O43": [6.05, 8.42, 6.03], "O51": [3.34, 7.32, 0.13], "O53": [5.96, 0.75, 7.82], "O57": [2.43, 9.57, 5.54], "O60": [3.9, 9.07, 3.63], "O62": [5.71, 5.07, 7.24], "O64": [4.61, 2.49, 4.3], "O66": [5.6, 7.37, 8.77], "O67": [5.25, 9.65, 1.24], "O69": [6.14, 5.82, 0.19], "O70": [5.42, 7.18, 2.42], "O71": [7.16, 5.07, 2.53], "O72": [1.74, 7.19, 4.69], "O74": [4.54, 5.13, 4.37], "O75": [0.27, 10.08, 4.12], "O83": [2.49, 2.9, 8.81], "O85": [9.86, 9.52, 5.7], "O88": [5.02, 3.68, 2.07], "O89": [4.56, 0.0, 5.61], "O90": [3.82, 7.63, 6.18], "Si92": [6.61, 6.29, 1.62], "Si97": [10.99, 10.64, 5.34], "Si98": [4.63, 0.08, 7.28], "Si107": [2.27, 7.98, 5.99], "Mo108": [2.02, 9.98, 3.62]}}, {"charge": "+1", "unpaired_electrons": 1, "carriers": "on or beside the defect", "lowest_of_the_charges_tried_at_fermi_levels": "above 2.29 eV and below 2.93 eV", "formation_energy_in_r2scan_ev": 1.54, "correction_included_in_hse06_ev": 0.29, "bonds_of_the_added_Mo": "O at 1.74, O at 1.80, O at 1.88, O at 2.09, O at 2.34, O at 2.37 Å", "atoms_with_most_spin": [{"atom": "Mo108", "spin": 0.75}], "other_minima": [{"uncorrected_energy_over_this_in_hse06_ev": 0.08, "unpaired_electrons": 1}], "unpaired_electrons_tried_in_either_method": [1], "starts": {"HSE06": 2, "r²SCAN": 8}, "largest_force_ev_per_angstrom": 0.009, "relaxed_positions_of_atoms_that_moved_over_0.15_angstrom": {"Hf3": [6.51, 8.84, 2.94], "Hf7": [3.87, 8.23, 1.66], "Hf8": [5.28, 6.27, 5.75], "O20": [0.64, 1.05, 8.27], "O22": [1.02, 6.8, 9.87], "O23": [1.86, 2.47, 6.34], "O24": [0.95, 4.87, 5.6], "O26": [2.97, 10.87, 4.13], "O31": [0.26, 10.71, 6.66], "O36": [2.0, 8.66, 2.3], "O40": [1.24, 7.58, 7.41], "O43": [5.63, 8.38, 6.09], "O51": [3.37, 7.37, -0.01], "O54": [11.21, 2.77, 5.02], "O56": [1.94, 5.32, 0.89], "O57": [2.76, 9.12, 5.91], "O60": [4.34, 8.71, 3.7], "O62": [5.81, 5.01, 7.21], "O64": [4.73, 2.59, 4.25], "O66": [5.6, 7.37, 8.8], "O67": [5.17, 9.64, 1.25], "O72": [1.79, 7.22, 4.8], "O75": [0.31, 9.94, 4.15], "O78": [0.23, 5.71, 3.21], "O83": [2.41, 2.93, 8.85], "O85": [9.84, 9.51, 5.7], "O90": [3.58, 6.65, 6.71], "Si94": [0.52, 7.9, 8.79], "Si97": [11.04, 10.57, 5.31], "Si102": [0.51, 6.15, 4.74], "Si107": [2.38, 7.59, 6.32], "Mo108": [2.09, 9.38, 3.95]}}, {"charge": "0", "unpaired_electrons": 2, "carriers": "on or beside the defect", "lowest_of_the_charges_tried_at_fermi_levels": "above 2.93 eV and below 3.91 eV", "formation_energy_in_r2scan_ev": 3.83, "bonds_of_the_added_Mo": "O at 1.79, O at 1.89, O at 1.90, O at 2.04 Å", "atoms_with_most_spin": [{"atom": "Mo108", "spin": 1.59}, {"atom": "O26", "spin": 0.1, "from_the_added_atom_angstrom": 1.9, "bonds": "Mo at 1.90, Hf at 2.26, Hf at 2.28 Å"}], "other_minima": [{"uncorrected_energy_over_this_in_hse06_ev": 0.3, "unpaired_electrons": 0}], "unpaired_electrons_tried_in_either_method": [0, 2], "starts": {"HSE06": 2, "r²SCAN": 15}, "largest_force_ev_per_angstrom": 0.014, "relaxed_positions_of_atoms_that_moved_over_0.15_angstrom": {"Hf4": [5.49, 0.77, 3.94], "O26": [3.81, 11.2, 3.85], "O36": [2.25, 9.26, 2.26], "O40": [1.31, 7.96, 7.19], "O57": [2.65, 9.44, 5.43], "O72": [1.8, 7.09, 4.69], "O75": [0.3, 10.42, 4.18], "O90": [3.69, 7.26, 6.46], "Si107": [2.33, 7.9, 5.98], "Mo108": [2.12, 10.34, 3.68]}}, {"charge": "−1", "unpaired_electrons": 1, "carriers": "on or beside the defect", "lowest_of_the_charges_tried_at_fermi_levels": "above 3.91 eV", "formation_energy_in_r2scan_ev": 6.89, "correction_included_in_hse06_ev": -0.01, "bonds_of_the_added_Mo": "O at 1.79, O at 1.93, O at 1.95, O at 2.17 Å", "atoms_with_most_spin": [{"atom": "Mo108", "spin": 0.82}], "other_minima": [{"uncorrected_energy_over_this_in_hse06_ev": 0.06, "unpaired_electrons": 3}], "unpaired_electrons_tried_in_either_method": [1, 3], "starts": {"HSE06": 2, "r²SCAN": 20}, "largest_force_ev_per_angstrom": 0.029, "relaxed_positions_of_atoms_that_moved_over_0.15_angstrom": {"Hf4": [5.49, 0.74, 3.95], "Hf7": [3.78, 8.4, 2.1], "O22": [1.32, 6.97, 9.64], "O26": [3.89, 11.19, 3.88], "O36": [2.41, 9.89, 1.8], "O40": [1.31, 7.93, 7.16], "O51": [3.11, 7.3, 0.6], "O56": [1.57, 5.19, 0.66], "O57": [2.7, 9.41, 5.44], "O72": [1.8, 7.07, 4.67], "O75": [0.38, 10.12, 4.15], "O90": [3.66, 7.15, 6.47], "Si107": [2.35, 7.88, 5.96], "Mo108": [2.22, 10.3, 3.53]}}]}